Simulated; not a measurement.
{"formula": "BaAc2I8", "space_group": "C2/m", "property": "electric field gradients and quadrupole couplings", "method": {"name": "r²SCAN+rVV10", "program": "dft", "known_error": "In our tests on 74 crystals, 83 quadrupole couplings of various elements lay typically 10% from the measured ones, and within 25% four times in five, though small ones can be far off."}, "notes": ["The gradients are for atoms at rest. Vzz is the tensor's principal value of largest size. A coupling is the size of eQVzz/h, for the isotope's tabulated quadrupole moment Q (Stone, IAEA, INDC(NDS)-0833, 2021). A site's number counts its element's sites in the structure's order.", "Spin–orbit coupling is left out, which can move the gradients at and beside I. In our tests it moved some heavy elements' by next to nothing, and Bi's in Bi₂Se₃ by over half.", "We haven't compared a gradient at Ac with measurement, so the known error doesn't cover it.", "The remaining notes are on the crystal's structure and ground state.", "The gap of a halide in r²SCAN+rVV10 is typically 25 to 35% too narrow, by our tests.", "With spin–orbit coupling a gap in r²SCAN+rVV10 is usually too narrow, so it needn't be nearer the real one than the gap without."], "caution": "Some of these results are doubtful; see the notes after them.", "structure": {"cell": {"a": 24.046, "b": 4.751, "c": 8.511, "beta": 87.18}, "sites": [["Ba", "2a", 0, 0, 0], ["Ac", "4i", 0.3364, 0, 0.6658], ["I", "4i", 0.1078, 0, 0.5617], ["I", "4i", 0.1456, 0, 0.0461], ["I", "4i", 0.2669, 0, 0.3133], ["I", "4i", 0.4761, 0, 0.7298]], "relaxed_in": "r²SCAN+rVV10", "starting_structure": "a calculated one from the Alexandria database"}, "values": {"sites": {"Ba": {"Vzz_1e21_V_per_m2": 10.2, "asymmetry": 0.44, "isotope": "137Ba", "quadrupole_coupling_size_MHz": 58.3, "highest_NQR_line_MHz": 30.1}, "Ac": {"Vzz_1e21_V_per_m2": -9.13, "asymmetry": 0.92}, "I1": {"Vzz_1e21_V_per_m2": -22.3, "asymmetry": 0.06, "Vzz_axis": "at 88° to its shortest bond (to Ac)", "isotope": "127I", "quadrupole_coupling_size_MHz": 372, "highest_NQR_line_MHz": 111}, "I2": {"Vzz_1e21_V_per_m2": -11.8, "asymmetry": 0.22, "Vzz_axis": "at 84° to its shortest bond (to Ac)", "isotope": "127I", "quadrupole_coupling_size_MHz": 196, "highest_NQR_line_MHz": 58.1}, "I3": {"Vzz_1e21_V_per_m2": -9.59, "asymmetry": 0.29, "Vzz_axis": "at 71° to its shortest bond (to Ac)", "isotope": "127I", "quadrupole_coupling_size_MHz": 160, "highest_NQR_line_MHz": 47.1}, "I4": {"Vzz_1e21_V_per_m2": 13.8, "asymmetry": 0.02, "Vzz_axis": "at 62° to its shortest bond (to Ba)", "isotope": "127I", "quadrupole_coupling_size_MHz": 230, "highest_NQR_line_MHz": 68.9}}}, "ground_state": {"method": "r²SCAN+rVV10", "program": "dft", "energy_above_hull_meV_per_atom": 62, "magnetic_order": "none"}, "notes_on_the_results": {"notes": ["By Löwdin's projections, I1's p orbital along the axis of Vzz holds 1.85 electrons, and the two across it 1.71 each on average; I2's p orbital along the axis of Vzz holds 1.81 electrons, and the two across it 1.74 each on average; I4's p orbital along the axis of Vzz holds 1.71 electrons, and the two across it 1.80 each on average. These counts move charge from anions to cations, so they compare only between sites with like neighbours, and to about 0.03 electron. In our tests an imbalance of under 0.2 electron followed the gradient poorly.", "Where the asymmetry is near 1, Vzz's sign and axis say little."]}, "run_times": {"this_property": ["r²SCAN+rVV10 single point with electric field gradients (11 atoms, 135 k-points): 13 s on 16 vCPUs (AMD EPYC).", "r²SCAN+rVV10 single point (11 atoms, 135 k-points): 52 s on 16 vCPUs (Intel Xeon).", "Together these used 17 vCPU-minutes."]}}